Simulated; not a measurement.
{"material": "amorphous Sb₅₀Ga₁₃Ge₇S₃₀", "nominal_atomic_percent": {"Ga": 13.0, "Ge": 7.0, "S": 30.0, "Sb": 50.0}, "how_its_cells_were_made": "A learned potential (a NEP) cooled 6 melts of about 100 atoms (starting temperature 1200 K) at 0.7 K/ps, under 0.3 GPa, and another, PET-MAD, annealed them. VASP, in r²SCAN+rVV10 without spin, then relaxed each glass's atoms and volume at 0 K. The melts were cooled under a load, which was chosen to bring six trial glasses near their measured densities. So fast a quench leaves more disorder than a real glass has, and the composition may really crystallise or unmix.", "caution": "Some of these results are doubtful; see the notes after them.", "cell": "Number 5 of 6. One cell's values scatter about the glass's.", "atoms_in_the_cell": {"Ga": 13, "Ge": 7, "S": 29, "Sb": 49}, "structure": {"method": "A learned potential's quench, last relaxed in r²SCAN+rVV10 by our DFT code.", "cubic_cell_side_angstrom": 14.007, "positions_angstrom": {"Ga": [[11.57, 6.8, 6.56], [1.92, 5.26, 11.21], [3.0, 6.32, 8.01], [1.74, 2.15, 7.55], [3.31, 11.1, 12.57], [3.98, 0.84, 13.55], [4.09, 2.21, 9.94], [9.48, 5.67, 9.44], [4.6, 0.27, 6.89], [3.41, 4.32, 0.3], [3.12, 13.3, 9.98], [13.04, 4.07, 9.0], [5.76, 5.86, 10.28]], "Ge": [[0.75, 13.84, 2.74], [6.83, 11.79, 13.43], [1.09, 12.55, 0.72], [5.78, 2.1, 0.64], [0.61, 4.67, 5.96], [11.61, 9.2, 6.71], [7.62, 9.65, 2.54]], "S": [[2.27, 7.25, 6.1], [0.09, 3.96, 10.96], [5.38, 11.09, 11.69], [2.0, 7.18, 9.92], [7.38, 9.63, 0.28], [9.39, 6.15, 7.19], [1.83, 11.8, 11.0], [5.24, 6.74, 8.23], [1.98, 1.35, 9.65], [5.34, 7.52, 11.72], [7.73, 4.81, 10.54], [5.48, 2.09, 8.11], [13.56, 2.71, 7.2], [3.96, 12.49, 8.11], [5.52, 3.99, 13.49], [6.26, 13.48, 5.56], [13.26, 6.15, 8.03], [7.65, 9.25, 9.32], [2.15, 2.24, 13.93], [7.78, 1.33, 0.05], [3.97, 4.34, 10.57], [2.78, 1.19, 5.81], [3.35, 12.72, 0.31], [2.75, 9.24, 13.68], [10.57, 7.45, 10.31], [10.81, 3.68, 9.54], [2.12, 5.86, 13.34], [4.7, 0.48, 11.35], [2.7, 4.21, 7.09]], "Sb": [[2.15, 12.59, 4.62], [12.41, 0.03, 10.07], [13.56, 12.78, 6.01], [11.13, 3.49, 4.66], [7.41, 12.63, 8.96], [5.61, 7.03, 4.9], [11.69, 11.35, 2.54], [11.04, 8.23, 1.57], [1.88, 9.8, 3.84], [9.13, 11.45, 3.85], [5.68, 2.54, 3.3], [9.05, 9.97, 6.37], [11.43, 11.38, 9.72], [12.17, 2.67, 0.83], [7.18, 5.48, 1.87], [13.59, 10.02, 8.28], [5.25, 13.4, 3.3], [9.87, 12.5, 7.48], [9.72, 3.36, 2.2], [0.42, 6.21, 2.85], [0.15, 3.4, 3.45], [2.69, 9.62, 6.59], [2.36, 1.92, 2.45], [8.45, 1.45, 3.86], [7.55, 1.45, 9.64], [12.99, 10.23, 12.33], [0.66, 9.87, 0.73], [12.26, 0.02, 3.68], [10.4, 10.12, 13.43], [5.31, 9.09, 9.81], [5.56, 9.78, 5.83], [13.39, 13.08, 12.67], [8.6, 4.03, 6.04], [11.12, 13.99, 0.16], [9.35, 6.41, 0.08], [9.96, 0.6, 11.63], [8.28, 7.31, 3.79], [8.77, 12.01, 11.42], [3.62, 4.89, 2.92], [4.85, 7.3, 2.12], [7.88, 13.52, 1.82], [13.08, 10.24, 4.75], [5.1, 10.41, 3.09], [9.77, 2.08, 7.9], [11.69, 6.21, 3.98], [13.24, 6.83, 0.24], [11.5, 4.81, 12.99], [13.44, 7.71, 10.11], [8.73, 8.31, 11.82]]}}, "density": {"method": "The volume that VASP's r²SCAN+rVV10 gave after the learned potential's quench.", "known_error": "It was about 4% under the measured density in 32 chalcogenide glasses and films.", "g_per_cm3": 5.02}, "thermal_conductivity": {"method": "Calculated by the harmonic theory of Allen and Feldman, in r²SCAN+rVV10 without spin, by our plane-wave PAW DFT code. That relaxed the cell's atoms again at its volume, to 0.003 eV/Å, and found its force constants by perturbation theory, at 420 eV and Γ. They were interpolated to 4×4×4 wavevectors. The long-ranged forces of the Born charges are left out in this cell, where the filled and empty levels at that k-point, which may be a defect's, lie within 0.5 eV, and the levels there are smeared by 0.05 eV. A mode's diffusivity sums its couplings to the others by the heat flux, and we gave that sum's delta function a Gaussian's standard deviation of 0.45 meV, which is four spacings of the lower half of the modes. The modes have Bose–Einstein statistics, and the structure is frozen at every temperature. Anharmonicity, the long free paths of sound waves, any electrons' heat and a film's interfaces are left out.", "known_error": "It usually reads low, and it failed its check on changes. For about 35 chalcogenide glasses and films at room temperature, it gave a median of about 0.75 of the measured value, and 0.6 to 1.15 for eight in ten. Most bulk selenides read about 0.7, as did Ge₂Sb₂Te₅, the best-measured film, while one laboratory's films and two Te-rich glasses mostly read high. It followed the changes among bulk Ge–Ga–Se glasses, but among like tellurides it did worse than assuming none. Other temperatures are unchecked, and many such glasses soften or crystallise below 600 K.", "at_300_k_w_per_m_k": 0.17, "along_x_y_and_z_at_300_k_w_per_m_k": [0.177, 0.175, 0.158], "by_temperature_w_per_m_k": {"100 K": 0.151, "150 K": 0.161, "200 K": 0.166, "250 K": 0.168, "300 K": 0.17, "400 K": 0.171, "500 K": 0.172, "600 K": 0.172}}, "notes_on_the_results": {"caution": ["Some or all of this glass's cells have partly unmixed, into domains about as wide as a cell. So the values can depend on the cell's size, and needn't be a uniform glass's."]}, "run_times": ["r²SCAN+rVV10 relaxation, perturbation theory and Allen–Feldman sums in our DFT code (98 atoms): 2,547 s on 16 vCPUs (AMD EPYC)."]}